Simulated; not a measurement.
{"formula": "BaPdAs", "space_group": "P-6m2", "property": "surface energy and work function", "of": {"face": "(1 0 -1 0)", "terminations": ["Pd, with As at 1.25 Å beneath it as cut", "Ba, with As at 1.25 Å beneath it as cut"]}, "method": {"name": "r²SCAN+rVV10 on a slab", "program": "dft", "known_error": "In our r²SCAN tests, work functions were 0.2 eV too low on average and up to 0.7 (37 faces of 16 crystals), and five elements' mean surface energies within 21% of measurement; compounds' are untested."}, "notes": ["The surface stress is rough: in our test on one face of a metal, it went from 0.8 to 1.9 N/m with the mesh and the thickness.", "The cut breaks 19.4 Ba–Pd (3.45 Å), 9.7 Ba–As (3.45 Å) and 4.9 Pd–As (2.51 Å) bonds per nm², for the two new faces together.", "The slab's two sides differ, so its energy and stress are their means, and any pair of numbers is in the order of the terminations.", "The slab is bare and stoichiometric. A learned potential (PET-OMat) chose its cut and starting positions, from which r²SCAN+rVV10 relaxed it, with its middle held. A reconstruction may have been missed, and no other thickness was tried."], "structure": {"cell": {"a": 4.339, "c": 4.744}, "sites": [["Ba", "1a", 0, 0, 0], ["Pd", "1d", "1/3", "2/3", 0.5], ["As", "1f", "2/3", "1/3", 0.5]], "relaxed_in": "r²SCAN+rVV10", "starting_structure": "a calculated one from the Materials Project", "slab": {"atoms": 12, "thickness_A": 15.0, "surface_cell": {"a": 4.34, "b": 4.74, "gamma": 90.0}}}, "values": {"mean_surface_energy_J_per_m2": 1.12, "work_function_eV": [4.67, 1.96], "mean_tensile_surface_stress_averaged_over_directions_N_per_m": 0.3, "outer_atoms_move_out_from_slab_middle_A": [{"Pd": -0.25}, {"Ba": -0.24}]}, "ground_state": {"method": "r²SCAN+rVV10", "program": "dft", "energy_above_hull_meV_per_atom": 0, "magnetic_order": "none"}, "notes_on_the_results": {"notes": ["Another cut of this face gives 1.17 J/m², as the mean of its two sides."]}, "run_times": {"this_property": ["The learned potential PET-OMat, first guess at the structure, which DFT may not use (3 atoms): 8 s on 4 vCPUs (AMD EPYC).", "The learned potential PET-OMat, screening and relaxations of candidate slabs, 3 runs (at most 112 atoms): from 25 s (1 face) to 93 s (12 faces) on 16 vCPUs (AMD EPYC), summing to 2.5 min.", "r²SCAN+rVV10 relaxation in a fixed cell, 4 runs (cell with vacuum): from 22 s (12 atoms, 72 k-points, 4 steps) to 82 s (24 atoms, 36 k-points, 6 steps) on 16 vCPUs (AMD EPYC), summing to 3.1 min.", "r²SCAN+rVV10 single point, 5 runs: from 18 s (12 atoms, 156 k-points, cell with vacuum) to 90 s (15 atoms, 169 k-points, cell with vacuum) on 16 vCPUs (AMD EPYC), summing to 3.9 min.", "r²SCAN+rVV10 single point, 3 runs: from 62 s (3 atoms, 2,808 k-points) to 2.0 min (3 atoms, 3,718 k-points) on 4 vCPUs (AMD EPYC), summing to 4.6 min.", "Together these used 2.8 vCPU-hours.", "These runs were for 4 cuts of its faces together."]}}